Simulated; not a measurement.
{"formula": "BaAg2GeSe3S", "space_group": "P1", "property": "infrared spectrum", "method": {"name": "r²SCAN+rVV10, from the harmonic vibrations at Γ and the Born charges, with the response to a field in r²SCAN", "program": "dft", "known_error": "In our tests of r²SCAN on 200 measured infrared and Raman lines of 41 crystals, half of the frequencies were within 1.6% and nine in ten within 7%, soft ones worst, but no intensity was compared with a measurement."}, "notes": ["By symmetry, the optical modes are 21A, seen in both Raman and infrared spectra.", "Only a few kinds of bond are examined in naming a mode's motion, so it may also stretch others.", "The lines are at their harmonic, transverse frequencies. Stability away from Γ wasn't calculated. Intensities are areas, averaged over directions and for a mole of the formula as it's written. A relative one has the largest as 100. Only the main shares of the kinetic energy are given.", "The remaining notes are on the crystal's structure and ground state.", "r²SCAN+rVV10 puts Cu's and Ag's filled d levels too high, so such a compound's gap is typically 0.6 to 1.1 eV too narrow, and can close."], "structure": {"cell": {"a": 6.412, "b": 6.456, "c": 6.472, "alpha": 112.32, "beta": 114.46, "gamma": 101.35}, "sites": [["Ag", "1a", 0, 0, 0], ["Ag", "1a", 0.3587, 0.3601, 0.9683], ["Ba", "1a", 0.1812, 0.6716, 0.4926], ["Ge", "1a", 0.6652, 0.178, 0.4909], ["Se", "1a", 0.0225, 0.5324, 0.8766], ["Se", "1a", 0.6435, 0.1465, 0.1062], ["Se", "1a", 0.7098, 0.8253, 0.4944], ["S", "1a", 0.3199, 0.1973, 0.4829]], "relaxed_in": "r²SCAN+rVV10", "starting_structure": "a calculated one from the Open Quantum Materials Database"}, "values": {"infrared_active_lines": 21, "strongest_line_cm-1": 373, "its_intensity_km_per_mol": 313, "total_intensity_km_per_mol": 1369, "highest_polar_longitudinal_frequency_cm-1": 389, "lines": [{"frequency_cm-1": 36, "symmetry": "A", "relative_intensity": 0, "raman_active": true, "kinetic_energy": "Ag 38%, Ba 35%, Se 26%"}, {"frequency_cm-1": 43, "symmetry": "A", "relative_intensity": 1, "raman_active": true, "kinetic_energy": "Ag 50%, Ba 23%, Se 23%"}, {"frequency_cm-1": 48, "symmetry": "A", "relative_intensity": 3, "raman_active": true, "kinetic_energy": "Ag 59%, Ba 22%"}, {"frequency_cm-1": 52, "symmetry": "A", "relative_intensity": 0, "raman_active": true, "kinetic_energy": "Ag 92%"}, {"frequency_cm-1": 53, "symmetry": "A", "relative_intensity": 3, "raman_active": true, "kinetic_energy": "Ag 73%"}, {"frequency_cm-1": 70, "symmetry": "A", "relative_intensity": 28, "raman_active": true, "kinetic_energy": "Ag 52%, Se 24%, Ba 15%"}, {"frequency_cm-1": 88, "symmetry": "A", "relative_intensity": 4, "raman_active": true, "kinetic_energy": "Ag 33%, Se 30%, Ge 19%"}, {"frequency_cm-1": 98, "symmetry": "A", "relative_intensity": 19, "raman_active": true, "kinetic_energy": "Ba 43%, Se 26%, Ge 20%"}, {"frequency_cm-1": 114, "symmetry": "A", "relative_intensity": 21, "raman_active": true, "kinetic_energy": "Se 52%, Ba 38%"}, {"frequency_cm-1": 119, "symmetry": "A", "relative_intensity": 11, "raman_active": true, "kinetic_energy": "Se 81%, Ba 17%"}, {"frequency_cm-1": 127, "symmetry": "A", "relative_intensity": 7, "raman_active": true, "kinetic_energy": "Se 58%, Ge 16%"}, {"frequency_cm-1": 137, "symmetry": "A", "relative_intensity": 9, "raman_active": true, "kinetic_energy": "Se 50%, S 21%, Ge 16%"}, {"frequency_cm-1": 148, "symmetry": "A", "relative_intensity": 2, "raman_active": true, "kinetic_energy": "Se 84%"}, {"frequency_cm-1": 157, "symmetry": "A", "relative_intensity": 5, "raman_active": true, "kinetic_energy": "Se 69%, Ag 18%"}, {"frequency_cm-1": 173, "symmetry": "A", "relative_intensity": 40, "raman_active": true, "kinetic_energy": "S 57%, Se 28%"}, {"frequency_cm-1": 195, "symmetry": "A", "relative_intensity": 24, "raman_active": true, "kinetic_energy": "Se 53%, Ag 42%"}, {"frequency_cm-1": 226, "symmetry": "A", "relative_intensity": 6, "raman_active": true, "kinetic_energy": "Se 73%, Ge 15%", "motion": "stretches Ge–Se"}, {"frequency_cm-1": 242, "symmetry": "A", "relative_intensity": 44, "raman_active": true, "kinetic_energy": "S 77%"}, {"frequency_cm-1": 273, "symmetry": "A", "relative_intensity": 59, "raman_active": true, "kinetic_energy": "Ge 58%, Se 42%", "motion": "stretches Ge–Se"}, {"frequency_cm-1": 278, "symmetry": "A", "relative_intensity": 50, "raman_active": true, "kinetic_energy": "Ge 56%, Se 43%", "motion": "stretches Ge–Se"}, {"frequency_cm-1": 373, "symmetry": "A", "relative_intensity": 100, "raman_active": true, "kinetic_energy": "S 72%, Ge 27%", "motion": "stretches Ge–S"}]}, "ground_state": {"method": "r²SCAN+rVV10", "program": "dft", "energy_above_hull_meV_per_atom": 3, "magnetic_order": "none"}, "notes_on_the_results": {"notes": ["The Born charges, as means over directions and each element's atoms, are 1.09 for Ag, 2.80 for Ba, 2.72 for Ge, −1.87 for Se and −2.08 for S. A line's dipole needn't follow from the mean Born charges, since their principal values run from 0.55 to 1.46 for Ag, from −2.41 to −1.34 for Se and from −2.77 to −1.56 for S."]}, "run_times": {"this_property": ["r²SCAN+rVV10 finite-difference Γ-point phonons with their ground state (8 atoms, 6×6×6 k-mesh): 5.7 min on 16 vCPUs (AMD EPYC).", "r²SCAN DFPT permittivity and Born charges with their ground state (8 atoms, 6×6×6 k-mesh, further k-points of its own for the field's response): 3.8 min on 16 vCPUs (AMD EPYC).", "Together these used 2.5 vCPU-hours."]}}